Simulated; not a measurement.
{"formula": "Ba2Ag", "space_group": "Pnma", "property": "electric field gradients and quadrupole couplings", "method": {"name": "r²SCAN", "program": "dft", "known_error": "In our tests on 74 crystals, 83 quadrupole couplings of various elements lay typically 10% from the measured ones, and within 25% four times in five, though small ones can be far off."}, "notes": ["The gradients are for atoms at rest. Vzz is the tensor's principal value of largest size. A coupling is the size of eQVzz/h, for the isotope's tabulated quadrupole moment Q (Stone, IAEA, INDC(NDS)-0833, 2021). A site's number counts its element's sites in the structure's order."], "caution": "Some of these results are doubtful; see the notes after them.", "values": {"sites": {"Ba1": {"Vzz_1e21_V_per_m2": 5.41, "asymmetry": 0.35, "Vzz_axis": "along c", "isotope": "137Ba", "quadrupole_coupling_size_MHz": 30.9, "highest_NQR_line_MHz": 15.8}, "Ba2": {"Vzz_1e21_V_per_m2": -5.02, "asymmetry": 0.77, "Vzz_axis": "along c", "isotope": "137Ba", "quadrupole_coupling_size_MHz": 28.7, "highest_NQR_line_MHz": 15.7}, "Ag": {"Vzz_1e21_V_per_m2": -1.91, "asymmetry": 0.78}}}, "structure": {"cell": {"a": 10.238, "b": 4.443, "c": 11.99}, "sites": [["Ba", "4c", -0.0005, 0.25, 0.2011], ["Ba", "4c", 0.3075, 0.25, 0.9798], ["Ag", "4c", 0.234, 0.25, 0.6947]], "relaxed_in": "r²SCAN", "starting_structure": "a calculated one from the Alexandria database"}, "ground_state": {"method": "r²SCAN", "program": "dft", "energy_above_hull_meV_per_atom": 21, "magnetic_order": "none"}, "notes_on_the_results": {"notes": ["At Ag, a coarser mesh of k-points may change the gradient by up to a quarter, or by 0.04 × 10²¹ V/m² where it is small.", "The remaining notes are on the crystal's structure and ground state.", "The crystal's relaxation moved far from the starting structure.", "Another structure of this formula, one built by analogy with a form of Mg₂Ag, in space group I4/mmm, lies 19 meV per atom below the crystal."]}, "run_times": {"this_property": ["r²SCAN single point with electric field gradients, 2 runs (12 atoms): 15 s (192 k-points) and 24 s (360 k-points) on 16 vCPUs (Intel Xeon)."]}}